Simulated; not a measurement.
{"formula": "SrRhBi2", "space_group": "Cmcm", "property": "optical response and colour of a metal", "method": {"name": "r²SCAN+rVV10", "program": "dft", "known_error": "In our tests on 21 metals, its reflectance near 633 nm missed the measured one by 4 percentage points in the median, but by 19 to 28 in copper, TiN and AuAl₂, and in an earlier test by 38 in VN."}, "notes": ["The spectrum is that of independent particles, without local fields or spin–orbit coupling. The free electrons' damping isn't calculated, but taken as 0.1 eV. The transitions between bands are smeared by 0.1 eV, and their lifetimes, which would smooth peaks and dips, are left out.", "A reflectance is a flat surface's at normal incidence, and the colour is that of its mirror reflection in daylight. They and ε are means over polarisations. The film is free-standing and has that mean ε, and the sunlight is AM1.5G. The sphere is far smaller than the wavelength, and a value for a range is a mean over photon energy.", "The lowest plasmon is taken as the first energy at which ε₁ rises through zero with an ε₂ under 2, or under 5 if that zero is sharp. The strongest peak of energy loss can lie far higher. Over 8 eV ε₁ often grazes zero, so the plasmon can be many eV wide, and another zero could have counted. Its energy hasn't been tested against measurement."], "structure": {"cell": {"a": 4.737, "b": 19.08, "c": 5.002}, "sites": [["Sr", "4c", 0, 0.1097, 0.25], ["Rh", "4c", 0, 0.3155, 0.25], ["Bi", "4c", 0, 0.4527, 0.25], ["Bi", "4c", 0, 0.7457, 0.25]], "relaxed_in": "r²SCAN+rVV10", "starting_structure": "a calculated one from the Alexandria database"}, "values": {"unscreened_plasma_energy_of_free_electrons_eV": 3.13, "least_unscreened_plasma_energy_over_polarisations_eV": 2.19, "polarisation_of_plasmon_and_onset": "along a", "lowest_plasmon_eV": 13.04, "interband_onset_eV": null, "reflectance_percent": {"450 nm": 40, "550 nm": 46, "633 nm": 50, "650 nm": 51}, "permittivity_at_633_nm": {"ε1": -2.6, "ε2": 13}, "interband_ε2": {"0.5 eV": 50, "0.75 eV": 33, "1 eV": 31, "1.25 eV": 23, "1.5 eV": 20, "2 eV": 13, "3 eV": 7.5, "5 eV": 7.8}, "plasmonic_quality_−ε1/ε2_at_633_nm": 0.2, "colour_CIELAB": {"L*": 74, "a*": 0, "b*": 7, "C*": 7}, "sunlight_absorbed_by_an_opaque_piece_percent": 46, "daylight_through_a_10_nm_film_percent": 35, "width_of_hyperbolic_range_eV": 0.0, "absorption_of_a_small_sphere_in_water_um2_per_um3": {"400 to 700 nm": 21, "700 to 1350 nm": 7.5}, "mean_interband_ε2_from_800_to_2500_nm": 30}, "ground_state": {"method": "r²SCAN+rVV10", "program": "dft", "energy_above_hull_meV_per_atom": 48, "magnetic_order": "none"}, "notes_on_the_results": {"notes": ["The free electrons' plasma energy is 3.13 eV (4.1 along a, 2.2 along b and 2.9 along c). The plasmon is given for light polarised along a, where the crystal conducts best. That polarisation's ε₁ first rises through zero at 1.71 eV, but with an ε₂ of 8.4 that is too damped to count as a plasmon. The lowest zero that is sharp, or has little loss, is the plasmon at 13.04 eV.", "Up to 8 eV, the mean ε₂ of the transitions between bands has a local peak of 10 at 3.8 eV. For light polarised along a, the ε₂ of the transitions between bands is already over 1 at 0.3 eV, the lowest energy that is looked at, so no onset is given. A clear window, in which it stays under 1 just above the plasmon, is looked for only where the plasmon lies under 5 eV.", "At 633 nm, by axis, ε is 1.2 + 7.9i along a, −2.1 + 19i along b and −7.0 + 13i along c. Depending on the polarisation, it reflects 36% along a, 55% along b and 60% along c, a contrast of 25 points by the unrounded values.", "The absorption of a small sphere of it in water has no strong, clear peak between 0.5 and 5 eV, but rises to 66 μm² per μm³ by 5 eV. The sphere's plasmon needs ε₁ near −3.5 and a small ε₂.", "From 1.71 eV to 3.42 eV, ε₁ is negative for one polarisation and positive for another, and that is the widest of several such stretches. But to count as hyperbolic it has to be larger in size than ε₂ in both, and no such range is 0.05 eV wide. Within that stretch it comes nearest at 2.68 eV, where ε is 4.2 + 5.6i along a, −5.5 + 11i along b and −1.6 + 7.7i along c.", "The remaining notes are on the crystal's structure and ground state.", "Another structure of this formula, one from Alexandria in space group Immm, lies 13 meV per atom below the crystal."]}, "run_times": {"this_property": ["r²SCAN+rVV10 single point with independent-particle optics (8 atoms, 280 k-points, 140-point k-mesh for the optics, 140 bands, k·p interpolation between the k-points): 2.2 min on 4 vCPUs (Intel Xeon)."]}}